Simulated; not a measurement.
{"formula": "LiBO2", "space_group": "P2_1/c", "property": "relaxed structure and ground state", "method": {"name": "vdW-DF3-opt2", "program": "VASP 6.6.1", "in_general": "The crystal is relaxed with density functional theory in VASP, a plane-wave PAW code, using vdW-DF3-opt2, a nonlocal van der Waals functional, with spin. DFT starts from a learned potential's guess (PET-MAD or PET-OMat) where that lies near the starting structure, and from the starting structure too where the guess goes far. A few collinear magnetic orders are tried wherever a moment survives, and the relaxation keeps the starting symmetry unless such an order lowers it. All this is at 0 K, for perfectly ordered crystals, without zero-point energy, spin–orbit coupling or a Hubbard U. VASP gives the energies, forces and stresses, and our own optimiser moves the atoms and the cell, with the stress corrected for the finite cutoff."}, "values": {"volume_Å3_per_atom": 9.16, "density_g_per_cm3": 2.26, "formation_energy_eV_per_atom": -2.525, "band_gap_eV": 5.66, "least_direct_gap_eV": 5.66, "magnetic_order": "none"}, "structure": {"cell": {"a": 5.863, "b": 4.375, "c": 6.348, "beta": 115.9}, "sites": [["Li", "4e", 0.0677, 0.2107, 0.1575], ["B", "4e", 0.3758, 0.6758, 0.2288], ["O", "4e", 0.1457, 0.7231, 0.686], ["O", "4e", 0.4148, 0.1446, 0.7424]], "relaxed_in": "vdW-DF3-opt2", "starting_structure": "a measured one from the Crystallography Open Database", "before_relaxation": {"space_group": "P2_1/c", "cell": {"a": 5.838, "b": 4.348, "c": 6.449, "beta": 115.12}, "sites": [["Li", "4e", 0.0678, 0.2131, 0.1563], ["B", "4e", 0.3767, 0.6735, 0.228], ["O", "4e", 0.1452, 0.7259, 0.6831], ["O", "4e", 0.4154, 0.145, 0.7408]]}}, "measured": ["Measured at an unlisted temperature: a = 5.838 Å, b = 4.348 Å, c = 6.449 Å and β = 115.12° (Zachariasen, Acta Crystallographica 17, 749, 1964; COD 2310701). The relaxed volume is 1.2% smaller. In the measured cell, the relaxed fractional coordinates put every atom within 0.03 Å of its measured place."], "notes_on_the_results": {"notes": ["Relaxed LiBO₂: space group P2_1/c, 16 atoms in the primitive cell, 9.16 Å³ per atom, 2.26 g/cm³", "Neighbours: Li has 5 O (4 at 1.93 to 1.98 and 1 at 2.51 Å). B has 3 O (1 at 1.33, 1 at 1.40 and 1 at 1.42 Å). O1 has 1 B at 1.33 Å and 4 Li (3 at 1.93 to 1.98 and 1 at 2.51 Å). O2 has 2 B at 1.40 and 1.42 Å (132° apart) and 1 Li at 1.97 Å. The shortest Li–Li distance is 2.58 Å and Li–B 2.63 Å.", "Formation energy: −2.525 eV per atom, from bcc Li (space group Im-3m), α-rhombohedral B (space group R-3m) and O₂ molecules.", "Magnetism: no moments survive from a start with parallel spins.", "Band gap (vdW-DF3-opt2): 5.66 eV, direct, at Γ."]}, "run_times": {"this_calculation": ["VASP, vdW-DF3-opt2 single point, 2 runs (16 atoms): 31 s (36 k-points, spin-polarised, light settings) and 45 s (150 k-points) on 32 vCPUs (AMD EPYC).", "The learned potential PET-OMat, finite-difference Hessian to precondition DFT's relaxation (16 atoms): 9 s on 4 vCPUs (Intel Xeon).", "VASP, vdW-DF3-opt2 relaxation (16 atoms, 36 k-points, 3 steps): 52 s on 32 vCPUs (AMD EPYC).", "VASP, vdW-DF3-opt2 single point with band energies (16 atoms, 72 k-points, bands at 133 k-points): 56 s on 32 vCPUs (AMD EPYC).", "Together these used 99 vCPU-minutes."]}}